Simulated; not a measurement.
{"formula": "TlTaO3", "space_group": "P-31c", "property": "refractive index and optical absorption", "method": {"name": "r²SCAN with spin–orbit coupling, by independent particles, with the shift that would give HSE06's gap without the coupling, and without excitons, local fields or phonons", "program": "dft", "known_error": "In our tests it missed 15 measured gaps of compounds of Tl, Pb or Bi by 0.4 eV on average, mostly too low, and eight refractive indices were 4% too high."}, "notes": ["Each transition is smeared by 0.1 eV, which limits how well an onset is placed.", "Local fields would lower the index and the absorption most for light polarised perpendicular to its layers. In our tests on four layered semiconductors, that index less the one within the layers was 0.2 to 0.6 too high, so a large birefringence may be half the real one, and a small one many times too small or of the wrong sign.", "The onsets share the error of HSE06's gap. In our tests on 25 oxides of early transition metals to which it gave 2 to 4 eV, HSE06 missed the measured gap, mostly an edge of absorption, by 0.4 eV on average, and was usually too wide.", "The remaining notes are on the crystal's structure and ground state.", "The gap in r²SCAN+rVV10 is typically 20 to 30% too narrow, by our tests.", "With spin–orbit coupling a gap in r²SCAN+rVV10 is usually too narrow, so it needn't be nearer the real one than the gap without."], "structure": {"cell": {"a": 5.353, "c": 13.563}, "sites": [["Tl", "4f", "1/3", "2/3", 0.5596], ["Ta", "2a", 0, 0, 0.25], ["Ta", "2c", "1/3", "2/3", 0.25], ["O", "12i", 0.0596, 0.3334, 0.168]], "relaxed_in": "r²SCAN+rVV10", "starting_structure": "a calculated one from the Open Quantum Materials Database"}, "values": {"refractive_index_at_long_wavelengths": 2.2, "electronic_permittivity": 4.85, "refractive_index_at_589_nm": 2.3, "refractive_index_at_589_nm_by_polarisation": {"across c": 2.31, "along c": 2.26}, "birefringence_at_long_wavelengths": 0.051, "birefringence_at_589_nm": 0.058, "abbe_number": 17, "onset_of_direct_absorption_at_1_per_μm_eV": 3.66, "onset_above_band_gap_eV": 0.92, "onset_of_direct_absorption_at_10_per_μm_eV": 4.16, "direct_absorption_at_589_nm_per_μm": 0, "efficiency_of_an_ideal_solar_cell_0.5_μm_thick_by_direct_absorption_percent": 0.5}, "ground_state": {"method": "r²SCAN+rVV10", "program": "dft", "energy_above_hull_meV_per_atom": 39, "magnetic_order": "none"}, "notes_on_the_results": {"notes": ["Every transition is moved up by 0.56 eV, which without the coupling would make the least direct gap 4.06 eV, as in HSE06. The coupling narrows r²SCAN's least direct gap by 0.45 eV, to 3.06 eV, which the shift makes 3.62 eV. It narrows r²SCAN's band gap by 0.15 eV, and the same change turns the 2.88 eV in HSE06 into 2.74 eV.", "Some polarisation reaches 1 per μm at 3.63 eV, and at 3.95 eV all of them do, a spread of 0.32 eV. By axis, it is first reached at 3.63 eV across c and 3.95 eV along c.", "Up to 11 eV, the mean ε₂, smoothed by 0.1 eV, has peaks of 5.5 at 4.9 eV and 7.6 at 6.5 eV.", "Sunlight (AM1.5G) offers 3.6 mA/cm² above the band gap of 2.74 eV, of which a film 500 nm thick on a mirror, with no reflection at its front, absorbs 0.2 by direct transitions. With only the radiative loss of a perfect absorber with that gap, a film's efficiency would be 0.5%. With so indirect a gap a real film also absorbs with a phonon's help, as silicon does, and could be far more efficient.", "Without the coupling, by the same functional and shift, absorption would reach 1 per μm at 4.08 eV, which is 1.20 eV above its band gap of 2.88 eV; the spread between polarisations would be 0.33 eV; the index at 589 nm would be 2.27; the Abbe number would be 19.2; a film's efficiency would be 0.0%.", "The remaining notes are on the crystal's structure and ground state.", "The crystal lies 39 meV per atom above another structure of this formula, one from the Materials Project in space group C2/c."]}, "run_times": {"this_property": ["r²SCAN single point, 2 runs (20 atoms): 8 s (48 k-points) and 26 s (147 k-points) on 4 vCPUs (Intel Xeon).", "r²SCAN single point with band energies, 2 runs (20 atoms, 48 k-points): 8 s (bands at 37 k-points) and 10 s (bands at 42 k-points) on 16 vCPUs (Intel Xeon).", "r²SCAN single point with band energies, 2 runs (20 atoms, 48 k-points): 28 s (bands at 15 k-points) and 36 s (bands at 21 k-points) on 4 vCPUs (Intel Xeon).", "HSE06 single point with band energies (20 atoms, 48 k-points, bands at 4 k-points): 41 s on 16 vCPUs (Intel Xeon).", "r²SCAN+SOC single point with band energies (20 atoms, 48 k-points, with a search for the band edges over many further k-points): 33 s on 16 vCPUs (Intel Xeon).", "r²SCAN+SOC single point with independent-particle optics (20 atoms, 48 k-points, 3,072-point k-mesh for the optics, 352 bands): 32 min on 16 vCPUs (Intel Xeon).", "r²SCAN single point with independent-particle optics (20 atoms, 48 k-points, 3,072-point k-mesh for the optics, 176 bands): 70 s on 16 vCPUs (AMD EPYC).", "r²SCAN single point with independent-particle optics (20 atoms, 54 k-points, 176 bands, k·p interpolation between the k-points): 1.8 min on 4 vCPUs (Intel Xeon).", "Together these used 9.6 vCPU-hours."]}}